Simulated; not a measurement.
{"material": "amorphous Al₀.₈Sn₀.₂O₁.₆ on 4H-SiC", "family": "amorphous insulators on GaN and silicon carbide", "design": {"channel": "4H-SiC", "host": "Al", "guest": "Sn", "share": 0.2, "nitrogen": 0}, "what": "one cell of amorphous Al₀.₈Sn₀.₂O₁.₆", "formula": "Al36Sn9O72", "method": "Quenched from the melt with the learned potential PET-MAD, which also gave the vibrations, and relaxed with its cell in r²SCAN (our DFT code). The gap with vibrations is from one snapshot, so its difference from the gap at rest is noisy. A gap is at Γ. It passes over one filled level for every 20 anions, and up to as many empty ones that are spread over fewer than ten atoms. Our DFT code is version 0.2.0, and VASP is version 6.6.1, in our patched build r10. PET-MAD gives forces in two ways, as the gradient of its energy and by a quicker direct prediction, which needn't agree with it. This cell was quenched with the gradient, and the glasses in the method's own check against measurements with the direct forces. The optical permittivity is from r²SCAN in VASP.", "check_against_measurements": {"summary": "Barriers for holes were compared with 18 photoemission values from three groups, mostly of simple oxides on GaN. A change of insulator within one group's values was 0.63 eV off, against 1.03 eV for predicting no change, but among the metal oxides alone it was hardly better than predicting no change. Barriers for electrons failed the same check (1.6 eV off, no better than no change), and oxynitrides, the interface's own dipole and the other properties are unchecked.", "properties": {"barrier for holes": {"bar": "missed, with an error in a change of 0.63 eV, where 0.5 was allowed and predicting no change gives 1.03", "least_change_taken_as_resolved": "0.65 eV"}}, "failed": {"barrier for electrons": "an error in a change of 1.63 eV, against a bar of 0.50 and 1.60 for predicting no change"}}, "known_limit": "Against 12 measured cases on GaN and SiC, ten of this method's conduction edges were within about 0.8 eV, as often high as low. MgO's was about 3 eV too low, and that of an oxide of Al and Ti 1.5 eV too high. So a change in the barrier for electrons between insulators was no better than predicting none.", "caveats": ["By our own rule, a cell is partly crystallised if its cations' strongest Bragg peak is over half a perfect crystal's. Glassy ones have 0.15 to 0.4 of it, and some lie between.", "The hybrid's gaps of these glasses can miss those of real films by about 2 eV either way. Silica's is 9.9 eV against a measured 8.9 (Afanas'ev and Stesmans, 2000), and MgO's barriers on GaN are 2.3 eV for holes and 0.1 for electrons, against a measured 1.2 and 2.8 (Supardan and colleagues, 2019)."], "quench_ps": 13.8, "partly_crystallised": false, "density_g_cm3": 3.842, "optical_permittivity_zz": 2.996, "gap_ev": {"r2scan": 3.158, "hse06": 4.247, "dielectric_dependent_pbe0": 5.835, "dielectric_dependent_pbe0_with_vibrations": 5.517}, "cations": {"Al": {"anions_around": 4.472, "median_bond_angstrom": 1.802}, "Sn": {"anions_around": 5.444, "median_bond_angstrom": 2.051}}, "largest_force_left_ev_angstrom": 0.061, "structure_from_learned_potential": {"lattice_angstrom": [[11.154, 0.0, 0.0], [0.0, 11.154, 0.0], [0.0, 0.0, 11.154]], "sites_fractional": [["O", 0.186, 0.6251, 0.8225], ["Al", 0.1048, 0.8873, 0.5731], ["O", 0.4745, 0.6016, 0.6402], ["O", 0.8796, 0.9454, 0.8624], ["Al", 0.3996, 0.6746, 0.113], ["O", 0.3472, 0.8176, 0.0492], ["Al", 0.26, 0.3118, 0.7719], ["O", 0.008, 0.0759, 0.0133], ["O", 0.5362, 0.0753, 0.117], ["Al", 0.1415, 0.1558, 0.9992], ["O", 0.2352, 0.8798, 0.257], ["O", 0.5115, 0.8451, 0.648], ["O", 0.161, 0.42, 0.4911], ["O", 0.0008, 0.216, 0.5312], ["O", 0.0704, 0.0137, 0.6725], ["O", 0.1704, 0.2077, 0.3598], ["O", 0.9273, 0.8796, 0.1043], ["O", 0.5776, 0.3876, 0.6026], ["Al", 0.4431, 0.4611, 0.5431], ["Al", 0.9778, 0.848, 0.9569], ["O", 0.1382, 0.8535, 0.9767], ["O", 0.5186, 0.4716, 0.8487], ["O", 0.9079, 0.6625, 0.1698], ["O", 0.8396, 0.3695, 0.6252], ["O", 0.9822, 0.5147, 0.3965], ["Al", 0.8815, 0.6842, 0.6245], ["Sn", 0.5679, 0.4815, 0.0236], ["O", 0.1019, 0.3903, 0.7428], ["Al", 0.6864, 0.3002, 0.3475], ["Al", 0.2439, 0.7344, 0.9366], ["O", 0.7395, 0.5971, 0.6097], ["Al", 0.6057, 0.7012, 0.6344], ["O", 0.2897, 0.4134, 0.9037], ["Al", 0.7859, 0.3001, 0.1008], ["Al", 0.361, 0.8459, 0.7066], ["O", 0.3403, 0.999, 0.7572], ["O", 0.7374, 0.4393, 0.4046], ["Al", 0.6397, 0.7223, 0.9597], ["O", 0.2391, 0.2086, 0.6283], ["Sn", 0.7258, 0.9145, 0.7705], ["O", 0.2635, 0.6182, 0.052], ["O", 0.6395, 0.3293, 0.0569], ["O", 0.4866, 0.5177, 0.3958], ["Al", 0.8882, 0.1092, 0.9164], ["O", 0.9451, 0.704, 0.9067], ["Al", 0.9363, 0.1027, 0.633], ["O", 0.4534, 0.5076, 0.1597], ["Al", 0.241, 0.2815, 0.4867], ["O", 0.9684, 0.8074, 0.5622], ["Al", 0.4743, 0.178, 0.2095], ["Al", 0.308, 0.7653, 0.3457], ["O", 0.9043, 0.024, 0.4712], ["O", 0.4338, 0.719, 0.262], ["O", 0.7181, 0.59, 0.9982], ["O", 0.5307, 0.0878, 0.6201], ["Al", 0.2365, 0.9124, 0.1008], ["Al", 0.8274, 0.8774, 0.4871], ["O", 0.8727, 0.2693, 0.9726], ["O", 0.1492, 0.9915, 0.4512], ["O", 0.6694, 0.2722, 0.7962], ["O", 0.2286, 0.0702, 0.1024], ["O", 0.6816, 0.6443, 0.2474], ["Al", 0.1454, 0.5275, 0.3709], ["Sn", 0.8389, 0.5542, 0.2981], ["O", 0.7261, 0.1872, 0.4501], ["O", 0.6689, 0.9549, 0.4658], ["O", 0.78, 0.9819, 0.246], ["Sn", 0.8308, 0.3305, 0.8075], ["O", 0.3629, 0.2902, 0.1745], ["O", 0.1897, 0.1766, 0.8522], ["Al", 0.5314, 0.8789, 0.4936], ["Al", 0.0535, 0.5332, 0.8138], ["Al", 0.638, 0.0081, 0.0283], ["O", 0.6758, 0.8464, 0.0539], ["O", 0.4253, 0.2328, 0.7928], ["O", 0.5447, 0.2939, 0.2939], ["O", 0.3722, 0.3484, 0.442], ["O", 0.7813, 0.077, 0.0341], ["O", 0.5832, 0.7314, 0.468], ["Al", 0.5523, 0.6465, 0.3406], ["Al", 0.5357, 0.3403, 0.7555], ["Al", 0.2844, 0.989, 0.3651], ["Sn", 0.8967, 0.5635, 0.0151], ["O", 0.7636, 0.8085, 0.6252], ["O", 0.8345, 0.7668, 0.3734], ["O", 0.5962, 0.0092, 0.8646], ["Sn", 0.2119, 0.4444, 0.0671], ["O", 0.9252, 0.1784, 0.7754], ["O", 0.3682, 0.7433, 0.8272], ["O", 0.8486, 0.4403, 0.1513], ["O", 0.9921, 0.577, 0.6576], ["O", 0.1443, 0.2775, 0.0996], ["O", 0.9705, 0.103, 0.2692], ["O", 0.2271, 0.4634, 0.2501], ["Al", 0.2394, 0.198, 0.2128], ["Al", 0.049, 0.1125, 0.4085], ["Al", 0.4774, 0.0861, 0.7663], ["Al", 0.9051, 0.0323, 0.1386], ["O", 0.5069, 0.6549, 0.0004], ["O", 0.2334, 0.8251, 0.6248], ["O", 0.0604, 0.4957, 0.9836], ["O", 0.7786, 0.0506, 0.661], ["O", 0.3463, 0.4207, 0.6749], ["O", 0.3609, 0.1041, 0.2981], ["O", 0.3866, 0.8864, 0.4295], ["Al", 0.7174, 0.4492, 0.5642], ["Al", 0.4148, 0.4063, 0.2887], ["O", 0.6545, 0.753, 0.8081], ["O", 0.7803, 0.2297, 0.2423], ["Al", 0.6664, 0.0883, 0.5546], ["Sn", 0.3621, 0.5621, 0.7886], ["Al", 0.206, 0.0841, 0.7228], ["Al", 0.8193, 0.1015, 0.3422], ["Sn", 0.0121, 0.4054, 0.5829], ["Sn", 0.7899, 0.8046, 0.2029], ["O", 0.8875, 0.4913, 0.8437], ["O", 0.2111, 0.6632, 0.4004]]}, "structure_after_r2scan": {"lattice_angstrom": [[11.097, -0.019, -0.15], [-0.019, 11.308, -0.019], [-0.15, -0.019, 10.995]], "sites_fractional": [["O", 0.1862, 0.6223, 0.8191], ["Al", 0.104, 0.8907, 0.5729], ["O", 0.4733, 0.6026, 0.6405], ["O", 0.8762, 0.9442, 0.86], ["Al", 0.3978, 0.6756, 0.1124], ["O", 0.3458, 0.8174, 0.0494], ["Al", 0.2624, 0.3124, 0.7728], ["O", 0.0079, 0.0725, 0.0113], ["O", 0.5374, 0.0764, 0.1189], ["Al", 0.139, 0.1563, 0.9973], ["O", 0.2318, 0.8804, 0.2545], ["O", 0.5136, 0.8472, 0.6499], ["O", 0.163, 0.4195, 0.4918], ["O", 0.998, 0.2162, 0.5285], ["O", 0.071, 0.016, 0.6724], ["O", 0.1711, 0.2092, 0.3596], ["O", 0.9294, 0.8786, 0.1049], ["O", 0.5788, 0.3907, 0.6063], ["Al", 0.4436, 0.4617, 0.5443], ["Al", 0.9753, 0.8489, 0.9543], ["O", 0.1367, 0.853, 0.9707], ["O", 0.5201, 0.4722, 0.8501], ["O", 0.9078, 0.6634, 0.1728], ["O", 0.8398, 0.3695, 0.6235], ["O", 0.9833, 0.5113, 0.3963], ["Al", 0.8823, 0.6861, 0.6287], ["Sn", 0.57, 0.4841, 0.0275], ["O", 0.0996, 0.3879, 0.7417], ["Al", 0.6898, 0.2986, 0.3479], ["Al", 0.242, 0.7338, 0.9338], ["O", 0.74, 0.598, 0.6115], ["Al", 0.6064, 0.7002, 0.6377], ["O", 0.2918, 0.4149, 0.9045], ["Al", 0.7909, 0.3038, 0.1016], ["Al", 0.3628, 0.8494, 0.7082], ["O", 0.3418, 0.0016, 0.7584], ["O", 0.7388, 0.438, 0.4047], ["Al", 0.6377, 0.7218, 0.9607], ["O", 0.2407, 0.21, 0.6286], ["Sn", 0.7187, 0.9137, 0.7688], ["O", 0.261, 0.6189, 0.0517], ["O", 0.6431, 0.3342, 0.059], ["O", 0.4884, 0.5163, 0.3973], ["Al", 0.8847, 0.1068, 0.9141], ["O", 0.9393, 0.7065, 0.9051], ["Al", 0.9346, 0.1021, 0.6305], ["O", 0.4506, 0.5047, 0.1585], ["Al", 0.2434, 0.2834, 0.4873], ["O", 0.9682, 0.8092, 0.5674], ["Al", 0.4736, 0.1775, 0.2104], ["Al", 0.3044, 0.7659, 0.344], ["O", 0.9035, 0.0229, 0.4723], ["O", 0.4308, 0.7168, 0.2641], ["O", 0.7187, 0.5922, 0.9988], ["O", 0.529, 0.0911, 0.6205], ["Al", 0.2358, 0.9134, 0.0969], ["Al", 0.8256, 0.8789, 0.4907], ["O", 0.875, 0.2652, 0.9747], ["O", 0.1499, 0.9938, 0.4506], ["O", 0.673, 0.2723, 0.7981], ["O", 0.2284, 0.0699, 0.1005], ["O", 0.6795, 0.6399, 0.2483], ["Al", 0.1476, 0.5261, 0.3708], ["Sn", 0.8372, 0.5531, 0.2972], ["O", 0.725, 0.1828, 0.4486], ["O", 0.6652, 0.9534, 0.465], ["O", 0.7797, 0.9811, 0.2438], ["Sn", 0.8365, 0.3288, 0.8071], ["O", 0.362, 0.2883, 0.1731], ["O", 0.1916, 0.179, 0.8519], ["Al", 0.5311, 0.8748, 0.4922], ["Al", 0.0549, 0.5286, 0.8117], ["Al", 0.6372, 0.0065, 0.0315], ["O", 0.6734, 0.8457, 0.0558], ["O", 0.4279, 0.2351, 0.7959], ["O", 0.5456, 0.2931, 0.2954], ["O", 0.3741, 0.3483, 0.4424], ["O", 0.781, 0.073, 0.0313], ["O", 0.5821, 0.73, 0.4701], ["Al", 0.5516, 0.6439, 0.3418], ["Al", 0.5386, 0.341, 0.7591], ["Al", 0.2841, 0.9889, 0.3644], ["Sn", 0.8986, 0.5671, 0.0135], ["O", 0.7628, 0.8073, 0.6272], ["O", 0.8324, 0.7692, 0.3761], ["O", 0.5934, 0.0079, 0.8656], ["Sn", 0.2157, 0.4436, 0.0674], ["O", 0.9247, 0.1766, 0.7744], ["O", 0.367, 0.7439, 0.8262], ["O", 0.8542, 0.4428, 0.1502], ["O", 0.991, 0.5755, 0.6559], ["O", 0.1435, 0.2777, 0.097], ["O", 0.9707, 0.1017, 0.2688], ["O", 0.2306, 0.4612, 0.2519], ["Al", 0.2388, 0.1975, 0.2124], ["Al", 0.0515, 0.1151, 0.4092], ["Al", 0.478, 0.0901, 0.7677], ["Al", 0.9062, 0.0298, 0.1372], ["O", 0.506, 0.6544, 0.0025], ["O", 0.234, 0.8284, 0.6232], ["O", 0.0617, 0.4982, 0.9841], ["O", 0.7766, 0.047, 0.6601], ["O", 0.3461, 0.4216, 0.675], ["O", 0.3612, 0.1035, 0.2992], ["O", 0.3851, 0.8851, 0.4289], ["Al", 0.7171, 0.4521, 0.5657], ["Al", 0.4151, 0.4047, 0.2892], ["O", 0.6522, 0.7515, 0.8082], ["O", 0.7847, 0.2317, 0.2429], ["Al", 0.6625, 0.0868, 0.5523], ["Sn", 0.3629, 0.5635, 0.7874], ["Al", 0.2077, 0.0868, 0.7223], ["Al", 0.8196, 0.1007, 0.3408], ["Sn", 0.0104, 0.4065, 0.5767], ["Sn", 0.7935, 0.8051, 0.2035], ["O", 0.887, 0.49, 0.8432], ["O", 0.2091, 0.6629, 0.397]]}, "run_times": ["r²SCAN and HSE06 on the channel's crystal in our DFT code (8 atoms): 8 s on 16 vCPUs (Intel Xeon).", "melt and quench of the insulator on the channel with PET-MAD, 10 runs (297 atoms): 1,209 to 7,583 s each on 16 vCPUs (AMD EPYC).", "r²SCAN relaxation of the stack in our DFT code, 10 runs (393 atoms): 218 to 491 s each on 16 vCPUs (AMD EPYC, Intel Xeon).", "melt, quench and vibrations of the glass with PET-MAD, on its energy's gradient, 6 runs (117 atoms): 5,423 to 5,804 s each on 4 vCPUs (AMD EPYC).", "r²SCAN relaxation of the glass in our DFT code, 6 runs (117 atoms): 84 to 351 s each on 16 vCPUs (AMD EPYC, Intel Xeon).", "levels of the glass in our DFT code, once with HSE06 and twice with dielectric-dependent PBE0, 6 runs (117 atoms): 170 to 510 s each on 16 vCPUs (AMD EPYC, Intel Xeon)."]}